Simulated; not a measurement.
{"formula": "La4CuAg", "space_group": "P4/mmm", "property": "magnetic moments under pressure", "method": {"name": "r²SCAN, from cells of slightly less and more volume with the shape and atoms relaxed, at 0 K", "program": "dft", "known_error": "In our tests of r²SCAN on three strongly magnetic metals, the net moment's fall with pressure was within 12% of the measured one in two of them, but three times too small in YFe₂, and in 29 crystals whose d ln m/d ln V was 1 or more, another meta-GGA found no magnetic order in half, and typically differed by a factor of two in the rest."}, "notes": ["The remaining notes are on the crystal's structure and ground state.", "r²SCAN can give a metal moments that are too large, or that the real one lacks, and can choose the wrong order."], "caution": "Some of these results are doubtful; see the notes after them.", "values": {"log_moment_slope_with_log_volume": null, "hydrostatic_bulk_modulus_GPa": 37.7}, "structure": {"cell": {"a": 3.764, "c": 12.813}, "sites": [["La", "2g", 0, 0, 0.3504], ["La", "2h", 0.5, 0.5, 0.1337], ["Cu", "1a", 0, 0, 0], ["Ag", "1d", 0.5, 0.5, 0.5]], "relaxed_in": "r²SCAN", "starting_structure": "a calculated one from the Alexandria database"}, "ground_state": {"method": "r²SCAN", "program": "dft", "energy_above_hull_meV_per_atom": 21, "magnetic_order": "ferromagnetic"}, "notes_on_the_results": {"notes": ["With 2% less and more volume (steps of 0.02 in ln V), and the shape and atoms relaxed, in the same magnetic order, the pressure changes by +0.77 and −0.74 GPa, which is a bulk modulus of 37.7 GPa. Each 1% of volume changes a by 0.30% and c by 0.39%.", "The integral of the spin density's size, which is 0.53 μB per atom, changes by −1.60% when squeezed and by +0.70% when stretched. Those make no single slope, as where the spin state changes. The squeezed side alone gives a d ln m/d ln V of 0.80 and the stretched side 0.35, and neither counts as a result."]}, "run_times": {"this_property": ["r²SCAN relaxation in a fixed cell, 5 runs (6 atoms, 484 k-points, spin-polarised): from 21 s (1 step) to 62 s (4 steps) on 16 vCPUs (Intel Xeon), summing to 3.2 min."]}}